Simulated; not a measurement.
{"formula": "LaAg6Sn6", "space_group": "Immm", "property": "Mössbauer parameters", "of": {"nucleus": "119Sn"}, "method": {"name": "r²SCAN", "program": "dft", "known_error": "In our tests its isomer shifts missed 27 measured ones by 0.12 mm/s on average, and its splittings were typically a quarter off, and too large for tin(II)."}, "notes": ["The parameters are for atoms at rest. Velocities are for the γ ray of 23.87 keV. The splitting has the sign of eQVzz, for the excited level's tabulated quadrupole moment Q of −132 mb (Stone, IAEA, INDC(NDS)-0833, 2021). A site's number counts its element's sites in the structure's order.", "The isomer shift is against CaSnO₃ or SnO₂, from the density at the nucleus by a straight line that is fitted to the measured shifts of 27 sites. How well it ranks similar crystals hasn't been tested.", "Spin–orbit coupling is left out, which can move the gradients at and beside Sn. In our tests it moved some heavy elements' by next to nothing, and Bi's in Bi₂Se₃ by over half.", "The remaining notes are on the crystal's structure and ground state.", "r²SCAN puts grey tin, the reference for Sn, about 0.1 eV per atom too far below white tin, the metal (against the real difference in Mehl et al., arXiv:2010.07168). So a metal's formation energy can be about 0.1 eV too high for each Sn atom, as our fit to measured intermetallics also finds, with a wide scatter. That changes its energy above the hull only where elemental Sn is a competing phase."], "values": {"sites": {"Sn1": {"isomer_shift_mm_per_s": 2.43, "quadrupole_splitting_mm_per_s": 1.11, "Vzz_1e21_V_per_m2": -13.4, "asymmetry": 0.13, "Vzz_axis": "along b (towards a neighbouring Sn)"}, "Sn2": {"isomer_shift_mm_per_s": 2.53, "quadrupole_splitting_mm_per_s": -1.43, "Vzz_1e21_V_per_m2": 16.7, "asymmetry": 0.43, "Vzz_axis": "along a"}, "Sn3": {"isomer_shift_mm_per_s": 2.22, "quadrupole_splitting_mm_per_s": -0.92, "Vzz_1e21_V_per_m2": 10.4, "asymmetry": 0.65, "Vzz_axis": "along c"}}, "mean_isomer_shift_mm_per_s": 2.39}, "structure": {"cell": {"a": 6.003, "b": 9.527, "c": 10.198}, "sites": [["La", "2a", 0, 0, 0], ["Ag", "4h", 0, 0.2478, 0.5], ["Ag", "8k", 0.25, 0.25, 0.25], ["Sn", "4g", 0, 0.3473, 0], ["Sn", "4i", 0, 0, 0.3342], ["Sn", "4j", 0.5, 0, 0.1625]], "relaxed_in": "r²SCAN", "starting_structure": "a calculated one from the Alexandria database"}, "ground_state": {"method": "r²SCAN", "program": "dft", "energy_above_hull_meV_per_atom": 74, "magnetic_order": "none"}, "notes_on_the_results": {"notes": ["By Löwdin's projections, Sn1's valence shell holds 1.61 s and 2.83 p electrons, of which the p orbital along the axis of Vzz holds 0.95 electrons, and the two across it 0.94 each on average; Sn2's valence shell holds 1.67 s and 2.76 p electrons, of which the p orbital along the axis of Vzz holds 0.75 electrons, and the two across it 1.01 each on average; Sn3's valence shell holds 1.57 s and 2.95 p electrons, of which the p orbital along the axis of Vzz holds 0.85 electrons, and the two across it 1.05 each on average. These counts move charge from anions to cations, so they compare only between sites with like neighbours, and to about 0.03 electron. In our tests such counts followed large changes of a gradient, but not always those of about 10%. In a few test crystals an s electron was worth about +3.6 mm/s of shift, and a p electron −0.4."]}, "run_times": {"this_property": ["r²SCAN single point with electric field gradients, 2 runs (13 atoms): 17 s (320 k-points) and 23 s (720 k-points) on 16 vCPUs (AMD EPYC).", "r²SCAN single point (13 atoms, 320 k-points): 15 s on 16 vCPUs (AMD EPYC).", "Together these used 15 vCPU-minutes."]}}